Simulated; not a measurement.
{"formula": "Ca12MgZn5", "space_group": "Immm", "property": "Bader charges", "method": {"name": "r²SCAN, with Bader's analysis of the density", "program": "our DFT code", "known_error": "In our tests on over 100 crystals, our DFT code's and VASP's mean charges of an element differed by 0.01 e in the median, and by about 0.3 e at most, in perchlorates, where our DFT code's match a calculation with all the electrons."}, "notes": ["Sites are numbered by element in the order of the structure's list, and are given only where an element's atoms differ by 0.05 e or more.", "A Bader charge is not an oxidation state: in a salt it's usually smaller, and in an alloy it also counts how the atoms share the space.", "Our own script averages the atoms' charges, and gives any maximum of the density on a bond between two like atoms of a non-metal or metalloid to those atoms.", "Electrons between the atoms, as in an electride, count as an atom's unless the density has a maximum there."], "values": {"mean_charges_e": {"Ca": 1.13, "Mg": -2.61, "Zn": -2.19}, "charges_of_unlike_sites_e": {"Ca1": 1.01, "Ca2": 1.16, "Ca3": 1.22, "Zn1": -2.07, "Zn2": -2.44, "Zn3": -2.0}, "mean_basin_volumes_Å3": {"Ca": 20.8, "Mg": 73.5, "Zn": 50.8}}, "structure": {"cell": {"a": 10.142, "b": 10.338, "c": 11.014}, "sites": [["Ca", "8l", 0, 0.1947, 0.2664], ["Ca", "8m", 0.3017, 0, 0.1749], ["Ca", "8n", 0.2238, 0.3184, 0], ["Mg", "2a", 0, 0, 0], ["Zn", "2c", 0.5, 0.5, 0], ["Zn", "4h", 0, 0.3636, 0.5], ["Zn", "4j", 0.5, 0, 0.3853]], "relaxed_in": "r²SCAN", "starting_structure": "a calculated one from the Alexandria database"}, "ground_state": {"method": "r²SCAN", "program": "our DFT code", "energy_above_hull_meV_per_atom": 15, "magnetic_order": "none"}, "run_times": {"this_property": ["Our DFT code, r²SCAN single point with Bader charges (18 atoms, 192 k-points): 39 s on 16 vCPUs (AMD EPYC)."]}}